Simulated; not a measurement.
{"formula": "Ba2PaAs3", "space_group": "C2/m", "property": "relaxed structure and formation energy", "method": {"name": "r²SCAN+rVV10", "program": "dft", "known_error": "On compounds of Pa to Cm in our tests, with or without rVV10, it missed over 50 measured formation enthalpies by 0.07 to 0.08 eV per atom and 147 volumes by 2.2% on average. Its competing phases and elements may have used any of our builds. Put on one zero, their energies agreed within 0.13 meV per atom in nine of ten, but about one magnetic run in fifty ended in another state."}, "notes": ["A learned potential took the relaxation's first steps, and DFT finished it. No distortion of lower symmetry was looked for, except any that an order of spins or orbitals brings, so the crystal may be unstable against one.", "The values with spin–orbit coupling rest on a further run, with no atom moved. All the others leave it out. With Pa to Cm we haven't tested the coupling's effect on the formation energy against measurement, and it can differ much between functionals and between programs.", "The hull is built from a list of measured and predicted phases of these elements, in the same method. Most of those were relaxed by a learned potential and then loosely by DFT, which in a few left the potential's cell as it was.", "In our tests the cohesive energies of Th to Cm missed by up to 1 eV per atom.", "A label such as Ba1 counts that element's sites, in the structure's order.", "The formation energy is relative to bcc Ba, tetragonal Pa and grey As.", "Our list of phases has no other structure of this formula, so none was compared.", "Few compounds of Pa have been made, so a missing competing phase is likelier than usual.", "Protactinium has no stable isotope, so this crystal is radioactive."], "caution": "Some of these results are doubtful; see the notes after them.", "values": {"formation_energy_eV_per_atom": -1.376, "energy_above_hull_meV_per_atom": 0, "cohesive_energy_eV_per_atom": 4.79, "band_gap_eV": 0.91, "gap_is_direct": false, "least_direct_gap_eV": 1.02, "density_g_per_cm3": 6.37, "volume_Å3_per_atom": 31.73, "magnetic_order": "none", "formation_energy_with_spin_orbit_eV_per_atom": -1.39, "band_gap_with_spin_orbit_eV": 0.9, "least_direct_gap_with_spin_orbit_eV": 0.99, "dimensions_of_bonding": 3, "is_polar": false, "nearest_neighbours_Å": {"Pa–As": 2.89, "Ba–As": 3.16}, "neighbours": {"Ba1": "6 As (2 at 3.16 and 4 at 3.46 Å) [BaAs₆ octahedron, angles 79 to 101°]", "Ba2": "6 As (2 at 3.23 and 4 at 3.25 Å) [BaAs₆ octahedron, angles 81 to 99°]", "Ba3": "6 As (2 at 3.20, 2 at 3.41 and 2 at 3.48 Å) [BaAs₆ octahedron, angles 78 to 103°]", "Pa": "6 As at 2.89 Å [PaAs₆ octahedron, angles 79 to 95°]", "As1": "2 Pa at 2.89 Å and 4 Ba (1 at 3.16, 1 at 3.23 and 2 at 3.41 Å)", "As2": "2 Pa at 2.89 Å (100° apart) and 4 Ba at 3.20 to 3.48 Å"}, "lowest_mixture_of_other_formulas": [{"formula": "Ba5As4", "space_group": "Cmce", "share_of_atoms": 0.6, "formation_energy_eV_per_atom": -1.375, "structure_is_by_analogy": true}, {"formula": "Pa3As4", "space_group": "I-43d", "share_of_atoms": 0.35, "formation_energy_eV_per_atom": -1.184, "structure_is_from": "the Materials Project"}, {"formula": "PaAs2", "space_group": "P4/nmm", "share_of_atoms": 0.05, "formation_energy_eV_per_atom": -1.073, "structure_is_from": "the Materials Project"}], "energy_above_that_mixture_meV_per_atom": -84}, "structure": {"cell": {"a": 7.685, "b": 13.291, "c": 7.888, "beta": 109.04}, "sites": [["Ba", "2a", 0, 0, 0], ["Ba", "2d", 0, 0.5, 0.5], ["Ba", "4g", 0, 0.3405, 0], ["Pa", "4h", 0, 0.1677, 0.5], ["As", "4i", 0.2002, 0, 0.7074], ["As", "8j", 0.2441, 0.1848, 0.289]], "relaxed_in": "r²SCAN+rVV10", "before_relaxation": {"source": "a calculated one from the Alexandria database", "space_group": "C2/m", "cell": {"a": 7.755, "b": 13.431, "c": 7.948, "beta": 109.08}, "sites": [["Ba", "2a", 0, 0, 0], ["Ba", "2d", 0, 0.5, 0.5], ["Ba", "4g", 0, 0.3396, 0], ["Pa", "4h", 0, 0.1678, 0.5], ["As", "4i", 0.199, 0, 0.7063], ["As", "8j", 0.2444, 0.1851, 0.2912]]}}, "notes_on_the_results": {"notes": ["Through their 6 As, Ba1 and Ba3 each share edges with 8 Ba and 4 Pa, and corners with 2 Ba (Ba–As–Ba 165 to 167°) and 4 Pa. Through its 6 As, Ba2 shares edges with 6 Ba and 6 Pa, and corners with 6 Ba (Ba–As–Ba 165 to 167°). Through its 6 As, Pa shares edges with 9 Ba and 3 Pa, and corners with 6 Ba.", "The relaxed crystal is itself among the listed phases, one from Alexandria.", "No moments survive from a start with parallel spins.", "The band gap is indirect, from Γ to the zone-boundary point k = (0, 1, 0). The least direct gap lies at the zone-boundary point k = (0, 1, 0). Here k is in the reciprocal axes of the conventional cell.", "At its size, the gap in r²SCAN+rVV10 is typically 20 to 40% too narrow, by our tests, and can be under half the real one."]}, "run_times": {"relaxation_and_ground_state": ["The learned potential PET-MAD, first guess at the structure, which DFT may not use (12 atoms): 11 s on 4 vCPUs (Intel Xeon).", "r²SCAN+rVV10 single point, 2 runs (12 atoms): 29 s (3×3×3 k-mesh, spin-polarised) and 30 s (32 k-points) on 4 vCPUs (Intel Xeon).", "r²SCAN+rVV10 single point (12 atoms, 96 k-points): 8 s on 16 vCPUs (AMD EPYC).", "r²SCAN+rVV10 relaxation (12 atoms, 3×3×3 k-mesh, 5 steps): 22 s on 16 vCPUs (Intel Xeon).", "r²SCAN+rVV10 single point with band energies, 2 runs (12 atoms, 63 k-points): 14 s (bands at 94 k-points) and 33 s (bands at 28 k-points) on 16 vCPUs.", "r²SCAN+rVV10+SOC single point with band energies (12 atoms, 32 k-points, bands at 11 k-points): 38 s on 16 vCPUs (Intel Xeon).", "Together these used 35 vCPU-minutes."]}}